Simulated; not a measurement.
{"formula": "TiNb2Ge6", "space_group": "C222", "property": "Bader charges", "method": {"name": "r²SCAN, with Bader's analysis of the density", "program": "our DFT code", "known_error": "In our tests on over 100 crystals, our DFT code's and VASP's mean charges of an element differed by 0.01 e in the median, and by about 0.3 e at most, in perchlorates, where our DFT code's match a calculation with all the electrons."}, "notes": ["A Bader charge is not an oxidation state: in a salt it's usually smaller, and in an alloy it also counts how the atoms share the space.", "Our own script averages the atoms' charges, and gives any maximum of the density on a bond between two like atoms of a non-metal or metalloid to those atoms.", "Electrons between the atoms, as in an electride, count as an atom's unless the density has a maximum there."], "values": {"mean_charges_e": {"Ti": 1.29, "Nb": 0.95, "Ge": -0.53}, "mean_basin_volumes_Å3": {"Ti": 10.6, "Nb": 14.7, "Ge": 17.4}}, "structure": {"cell": {"a": 4.949, "b": 8.597, "c": 6.777}, "sites": [["Ti", "2a", 0, 0, 0], ["Nb", "4k", 0.25, 0.25, 0.6669], ["Ge", "4g", 0, 0.3397, 0], ["Ge", "8l", 0.2509, 0.0818, 0.3319]], "relaxed_in": "r²SCAN", "starting_structure": "a calculated one from the Alexandria database"}, "ground_state": {"method": "r²SCAN", "program": "our DFT code", "energy_above_hull_meV_per_atom": 10, "magnetic_order": "none"}, "run_times": {"this_property": ["Our DFT code, r²SCAN single point with Bader charges (9 atoms, 600 k-points): 46 s on 4 vCPUs (AMD EPYC)."]}}